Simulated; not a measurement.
{"material": "amorphous Si₆₂La₃₈ oxide", "nominal_atomic_percent": {"La": 13.52, "O": 64.41, "Si": 22.06}, "how_its_cells_were_made": "The learned potential PET-MAD-S 1.6 cooled 6 melts of about 103 atoms (starting temperature 3900 to 4200 K) at 86 to 92 K/ps, with its pressure corrected to DFT's, to 45% of their starting temperature, and then to 300 K in a few ps. VASP, in r²SCAN+rVV10 without spin, then relaxed each glass's atoms and volume at 0 K. Springs kept the hot anions from pairing. So fast a quench leaves more disorder than a real glass has, and the composition may really crystallise or unmix.", "cell": "Number 2 of 6. One cell's values scatter about the glass's.", "atoms_in_the_cell": {"La": 14, "O": 67, "Si": 23}, "structure": {"method": "A learned potential's quench, last relaxed in r²SCAN+rVV10 by our DFT code.", "cubic_cell_side_angstrom": 11.331, "positions_angstrom": {"La": [[1.79, 3.26, 2.38], [0.18, 8.93, 0.47], [0.1, 9.11, 5.35], [9.03, 7.52, 3.02], [8.79, 7.6, 7.39], [0.7, 4.46, 6.0], [1.6, 0.57, 8.17], [4.77, 2.55, 7.05], [7.63, 2.14, 0.35], [6.32, 6.14, 9.82], [4.58, 9.03, 7.74], [4.82, 8.47, 1.32], [7.41, 1.44, 3.97], [10.13, 4.6, 9.98]], "O": [[0.4, 10.04, 9.61], [2.81, 4.04, 7.23], [1.95, 10.23, 1.19], [0.16, 7.93, 2.82], [7.49, 3.67, 7.1], [9.27, 5.35, 2.7], [8.47, 2.78, 9.36], [11.05, 6.5, 0.25], [2.43, 10.15, 4.65], [4.04, 0.7, 3.71], [1.46, 5.73, 2.35], [5.36, 4.63, 2.75], [11.09, 11.13, 6.67], [8.67, 3.74, 4.77], [4.72, 9.3, 3.81], [4.97, 5.67, 5.08], [8.1, 0.17, 1.88], [9.42, 8.17, 5.21], [5.52, 10.39, 9.91], [6.78, 4.3, 0.41], [9.24, 9.02, 1.15], [3.03, 5.55, 9.46], [11.21, 1.5, 2.16], [0.18, 2.28, 6.86], [10.94, 10.47, 3.45], [8.73, 2.76, 2.49], [3.15, 3.95, 4.11], [5.07, 1.67, 10.5], [3.1, 11.28, 10.4], [6.29, 8.14, 5.54], [10.15, 1.29, 4.68], [10.99, 8.32, 7.63], [2.88, 2.94, 9.59], [4.11, 0.4, 8.22], [1.17, 4.3, 0.3], [1.41, 1.13, 4.0], [4.2, 3.79, 0.49], [6.89, 10.59, 4.64], [2.3, 6.91, 0.29], [1.07, 1.18, 11.25], [8.54, 6.11, 9.28], [2.05, 9.61, 7.67], [7.17, 8.94, 8.62], [5.64, 6.72, 7.53], [9.78, 5.14, 6.75], [4.91, 10.74, 1.4], [6.61, 8.33, 11.12], [7.95, 10.62, 10.74], [10.23, 11.2, 0.38], [2.95, 1.04, 6.11], [0.72, 4.48, 8.66], [0.98, 6.59, 4.92], [3.18, 1.32, 1.39], [1.41, 7.63, 9.38], [6.83, 8.38, 2.92], [11.12, 3.75, 3.73], [5.11, 6.23, 0.67], [2.73, 7.81, 3.35], [5.58, 3.08, 4.9], [5.83, 1.79, 2.14], [3.56, 8.14, 5.92], [8.95, 1.5, 6.96], [10.08, 2.54, 0.01], [6.56, 1.43, 7.96], [4.05, 7.94, 9.82], [5.26, 3.95, 9.25], [7.49, 5.92, 5.81]], "Si": [[4.55, 0.31, 9.76], [6.32, 9.17, 4.23], [2.33, 0.25, 0.46], [2.76, 7.03, 10.04], [1.09, 5.83, 0.73], [5.97, 6.56, 5.97], [2.75, 0.44, 4.65], [5.41, 4.74, 1.15], [11.21, 0.67, 3.57], [6.91, 9.53, 10.1], [2.31, 4.28, 8.75], [1.3, 6.97, 3.41], [4.37, 3.17, 10.32], [0.85, 8.92, 8.54], [10.42, 1.22, 6.33], [9.53, 3.91, 3.33], [10.91, 1.32, 0.56], [4.74, 4.28, 4.21], [4.59, 0.77, 2.15], [3.36, 8.79, 4.51], [7.89, 2.29, 7.95], [8.78, 10.52, 0.85], [8.41, 4.59, 6.12]]}}, "density": {"method": "The volume that VASP's r²SCAN+rVV10 gave after the learned potential's quench.", "known_error": "It was 4% from the measured density (root mean square) in 45 oxide glasses and dense films.", "g_per_cm3": 4.18}, "thermal_conductivity": {"method": "Calculated by the harmonic theory of Allen and Feldman, in r²SCAN+rVV10 without spin, by our plane-wave PAW DFT code. That relaxed the cell's atoms again at its volume, to 0.003 eV/Å, and found its force constants by perturbation theory, at 500 eV and Γ. They were interpolated to 4×4×4 wavevectors, with the long-ranged forces of the Born charges. A mode's diffusivity sums its couplings to the others by the heat flux, and we gave that sum's delta function a Gaussian's standard deviation of 1.2 meV, which is four spacings of the lower half of the modes. The modes have Bose–Einstein statistics, and the structure is frozen at every temperature. Anharmonicity, the long free paths of sound waves, any electrons' heat and a film's interfaces are left out.", "known_error": "It usually reads low, and it failed its check on films. For about 55 bulk oxide glasses at room temperature, it gave a median 0.8 of the measured value, and 0.65 to 1.1 for eight in ten. About a quarter of those were measured as diffusivities, which we multiplied by our own heat capacities. For 19 oxide and nitride films the median was 0.8 too, but that range was 0.5 to 1.6, and it predicted the changes between one laboratory's films no better than assuming none. In–Zn and In–Ga–Zn oxides read 0.45 to 0.75, and no oxide of Hf or Zr could be checked. Other temperatures are nearly unchecked, and the cold values can be much lower still, as Si₃N₄'s was at 100 K.", "at_300_k_w_per_m_k": 0.637, "along_x_y_and_z_at_300_k_w_per_m_k": [0.646, 0.603, 0.663], "by_temperature_w_per_m_k": {"100 K": 0.346, "150 K": 0.459, "200 K": 0.538, "250 K": 0.595, "300 K": 0.637, "400 K": 0.695, "500 K": 0.731, "600 K": 0.755}}, "dielectric_response": {"method": "Perturbation theory in r²SCAN+rVV10 by our DFT code, on a shifted 2×2×2 mesh, with the ions' part from the harmonic modes at Γ. One soft mode can dominate that part in a cell.", "known_error": "These weren't themselves checked against measurements. In 356 oxide cells both constants were a median 2% above those of a method in VASP, whose static constant erred by about 25% against measured oxides. That one was 1.6 to 1.8 times too high for five of nine films with much La or Zr, and only 0.4 to 0.6 of the four highest measured constants, those of Nb₂O₅, SrTa₂O₆, LaLuO₃ and a bismuth borate.", "electronic_dielectric_constant": 3.05, "static_dielectric_constant": 11.3, "mean_born_charges_e": {"La": 4.01, "O": -1.96, "Si": 3.27}}, "run_times": ["r²SCAN+rVV10 relaxation, perturbation theory with a field and Allen–Feldman sums in our DFT code (104 atoms): 578 s on 16 vCPUs (AMD EPYC)."]}